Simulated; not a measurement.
{"formula": "BaLaCo4P4", "space_group": "P4/mmm", "property": "plasma frequency and Fermi velocity", "method": {"name": "r²SCAN", "program": "The DFT code and BoltzTraP2 26.3.1", "known_error": "In our tests on 28 metals, its plasma frequencies missed the measured ones by 13% in the median and were mostly too high, most of all in the magnets Fe and FeSn, at 1.7 and 2.6 times the measured."}, "notes": ["BoltzTraP2 interpolated the bands from 1083 irreducible k-points. The sums over the Fermi surface are at 300 K, without spin–orbit coupling. The plasma frequency is Drude's, unscreened. All electrons are taken to have one mean free path λ, which isn't calculated. Correlations that make electrons heavier are left out.", "These are the figures of the magnetic order that is given, and can change much with that order.", "The remaining notes are on the crystal's structure and ground state.", "r²SCAN puts the magnetic metals Cr, Fe and Co too low in energy beside many of their compounds, so one that has been made can seem unstable, most of all where that element is among its competing phases.", "r²SCAN can give a metal moments that are too large, or that the real one lacks, and can choose the wrong order."], "caution": "The crystal's structure or ground state is in some doubt; see the notes after the results.", "values": {"plasma_frequency_eV": 3.56, "rms_fermi_velocity_1e5_m_per_s": 4.28, "resistivity_times_mean_free_path_1e-16_ohm_m2": 17.7, "lowest_plasma_frequency_eV": 1.42, "highest_plasma_frequency_eV": 4.25, "resistivity_times_mean_free_path_along_best_axis_1e-16_ohm_m2": 12.5, "resistivity_times_mean_free_path_along_worst_axis_1e-16_ohm_m2": 104}, "structure": {"cell": {"a": 3.805, "c": 11.701}, "sites": [["Ba", "1a", 0, 0, 0], ["La", "1d", 0.5, 0.5, 0.5], ["Co", "4i", 0, 0.5, 0.2637], ["P", "2g", 0, 0, 0.3576], ["P", "2h", 0.5, 0.5, 0.1693]], "relaxed_in": "r²SCAN", "starting_structure": "a calculated one, made by putting other elements into a structure from the Materials Project or the Crystallography Open Database and relaxing it with the learned potential PET-OMat"}, "ground_state": {"method": "r²SCAN", "program": "dft", "energy_above_hull_meV_per_atom": 6, "magnetic_order": "antiferromagnetic", "kind_of_order_is_decided_in_this_method": false}, "notes_on_the_results": {"notes": ["The plasma frequency is 4.25 eV in the ab plane and 1.42 along c, with a root mean square of 3.56. On their own k-mesh, these sums have 0.45 states per eV and atom at the Fermi level.", "The resistivity times λ is 12.5 × 10⁻¹⁶ Ω m² in the ab plane and 104 along c, with a harmonic mean of 17.7.", "The remaining notes are on the crystal's structure and ground state.", "The magnetic order is undecided, since the lowest states are too close to rank with confidence."]}, "run_times": {"this_property": ["r²SCAN single point with band energies, 12 runs (20 atoms, 392 k-points, spin-polarised): from 32 s (bands at 42 k-points) to 2.4 min (bands at 361 k-points) on 16 vCPUs (AMD EPYC), summing to 17 min.", "BoltzTraP2, band interpolation and Boltzmann transport, 5 runs (20 atoms, 26 bands): from 6 s (42 irreducible k-points) to 26 s (1,083 irreducible k-points) on 4 vCPUs (AMD EPYC), summing to 56 s.", "Together these used 4.5 vCPU-hours."]}}